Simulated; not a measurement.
{"series": "Mo(PF3)5* → Mo(PF3)4* + PF3*, on the clean faces of conductors", "what_changes": "the face", "about": "These values are gathered from the members' own records, and the series may have further members that aren't given here. A pair of members is compared in the methods that have both. The methods disagree on it if two put it in opposite orders, each by more than any stated margin, and it's otherwise too close to tell if one is within that margin. Signs are counted likewise. A percentage is null where the mean size is within the margin. Agreement between methods doesn't show that they're right.", "quantities": [{"quantity": "the reaction's energy, in eV", "methods_and_checks": ["Plane-wave PAW DFT. rev-vdW-DF2 made the structures and vibrations, from starts that learned potentials proposed, and r²SCAN+rVV10, optB88-vdW and RPBE are single points on those structures. optB88-vdW is close kin to rev-vdW-DF2, so their agreement shows little, and RPBE has no dispersion, so it binds large fragments too weakly. A star marks what is adsorbed. Each fragment is alone in its cell on a clean face, where a film that grows is crowded and rough. Energies are electronic, with no zero-point energy unless they say so. Against 9 binding energies of H, O and small molecules on Ru, Rh and Ir, derived from measurements, the mean absolute error was 0.33 eV (29% of the mean size) in rev-vdW-DF2, 0.49 (43%) in r²SCAN+rVV10, 0.33 (29%) in optB88-vdW and 0.29 (25%) in RPBE. In rev-vdW-DF2, all of them were too strong. RPBE's error is mostly that of NH₃ and two alkanes, which it binds too weakly or not at all. In rev-vdW-DF2, 7 differences between them of over 0.2 eV (0.61 on average) were 25% off, and 100% had the right sign. So rev-vdW-DF2 missed our pass mark (0.2 eV and 25%, with differences under 50% off and 85% right in sign). Trends between faces are barely tested. No measured case had a halogen, a precursor or a large ligand, or was on Mo or a compound. In all 26 whole reactions that were checked against tabulated enthalpies (of metal halides, carbonyls and RuO₄), all four methods put the way from the gaseous precursor to the film too far uphill, by a mean 1.6 to 1.9 eV a molecule (47% to 57% of the mean size). Their spread doesn't show this error, and how it's shared among the steps is unknown."], "members": [{"member": "Mo₃Si(110)", "note": "Mo(PF3)5* has a ligand that touches its Mo only by another atom than the usual P, which is 3.55 Å away.", "rev-vdW-DF2": -1.78, "r²SCAN+rVV10": -1.74, "optB88-vdW": -1.62, "RPBE": -1.93}, {"member": "Mo₅Si₃(110)", "rev-vdW-DF2": -1.25, "r²SCAN+rVV10": -1.2, "optB88-vdW": -1.19, "RPBE": -1.26}, {"member": "hexagonal MoSi₂(10-11)", "rev-vdW-DF2": -0.65, "r²SCAN+rVV10": -0.86, "optB88-vdW": -0.44, "RPBE": -0.44}, {"member": "tetragonal MoSi₂(110)", "rev-vdW-DF2": -2.15, "r²SCAN+rVV10": -2.23, "optB88-vdW": -1.95, "RPBE": -1.95}, {"member": "tetragonal MoSi₂(112)", "note": "Mo(PF3)4* moves distant atoms of the slab by up to 0.44 Å, so its energy may include a change of the face itself.", "rev-vdW-DF2": -0.02, "r²SCAN+rVV10": -0.2, "optB88-vdW": 0.2, "RPBE": 0.41}, {"member": "β-Mo₂N(001)", "rev-vdW-DF2": -1.33, "r²SCAN+rVV10": -1.3, "optB88-vdW": -1.18, "RPBE": -1.31}], "agreement": {"margin": 0.05, "all methods but RPBE": {"on_each_member's_sign": {"agree": 5, "disagree": 1}, "on_each_pair's_order": {"agree": 14, "disagree": 0, "too_close_to_tell": 1}}, "all methods": {"on_each_member's_sign": {"agree": 5, "disagree": 1}, "on_each_pair's_order": {"agree": 13, "disagree": 0, "too_close_to_tell": 2}}, "r²SCAN+rVV10 against rev-vdW-DF2": {"on_each_member's_sign": {"agree": 5, "disagree": 0, "too_close_to_tell": 1}, "on_each_pair's_order": {"agree": 15, "disagree": 0}, "mean_difference": -0.0583, "mean_absolute_difference_as_percent_of_the_mean_size": 8.2, "mean_absolute_difference_in_changes_between_members_as_percent_of_their_mean_size": 14.7}, "optB88-vdW against rev-vdW-DF2": {"on_each_member's_sign": {"agree": 5, "disagree": 0, "too_close_to_tell": 1}, "on_each_pair's_order": {"agree": 14, "disagree": 0, "too_close_to_tell": 1}, "mean_difference": 0.167, "mean_absolute_difference_as_percent_of_the_mean_size": 13.9, "mean_absolute_difference_in_changes_between_members_as_percent_of_their_mean_size": 7.2}, "RPBE against rev-vdW-DF2": {"on_each_member's_sign": {"agree": 5, "disagree": 0, "too_close_to_tell": 1}, "on_each_pair's_order": {"agree": 13, "disagree": 0, "too_close_to_tell": 2}, "mean_difference": 0.117, "mean_absolute_difference_as_percent_of_the_mean_size": 14.2, "mean_absolute_difference_in_changes_between_members_as_percent_of_their_mean_size": 26.5}}}, {"quantity": "the barrier, as the rise from the reactants to the highest of them, the top and the products, in eV", "methods_and_checks": ["Plane-wave PAW DFT. rev-vdW-DF2 made the structures and vibrations, from starts that learned potentials proposed, and r²SCAN+rVV10, optB88-vdW and RPBE are single points on those structures. optB88-vdW is close kin to rev-vdW-DF2, so their agreement shows little, and RPBE has no dispersion, so it binds large fragments too weakly. A star marks what is adsorbed. Each fragment is alone in its cell on a clean face, where a film that grows is crowded and rough. Energies are electronic, with no zero-point energy unless they say so. Against 15 barriers of small molecules on Ru, Rh, Ir and NiAl, derived from measurements (three are those of functionals that match molecular beams, one of them RPBE), the mean absolute error was 0.41 eV (46% of the mean size) in rev-vdW-DF2, 0.50 (55%) in r²SCAN+rVV10, 0.35 (39%) in optB88-vdW and 0.16 (18%) in RPBE. On average rev-vdW-DF2 put the 7 from the gas 0.56 eV (77%) too low, the 5 splittings on the surface 0.29 eV (31%) too low and the 3 recombinations 0.28 eV (22%) too high. In rev-vdW-DF2, 29 differences between them of over 0.2 eV (0.87 on average) were 58% off, and 86% had the right sign. So rev-vdW-DF2 missed our pass mark (0.2 eV and 25%, with differences under 50% off and 85% right in sign). RPBE met it. Trends between faces are barely tested. No measured case had a halogen, a precursor or a large ligand, or was on Mo or a silicide. In all 26 whole reactions that were checked against tabulated enthalpies (of metal halides, carbonyls and RuO₄), all four methods put the way from the gaseous precursor to the film too far uphill, by a mean 1.6 to 1.9 eV a molecule (47% to 57% of the mean size). Their spread doesn't show this error, and how it's shared among the steps is unknown."], "members": [{"member": "Mo₃Si(110)", "note": "Mo(PF3)5* has a ligand that touches its Mo only by another atom than the usual P, which is 3.55 Å away.", "rev-vdW-DF2": 0.01, "r²SCAN+rVV10": 0.0, "optB88-vdW": 0.01, "RPBE": 0.0}, {"member": "Mo₅Si₃(110)", "rev-vdW-DF2": 0.54, "r²SCAN+rVV10": 0.62, "optB88-vdW": 0.52, "RPBE": 0.63}, {"member": "hexagonal MoSi₂(10-11)", "rev-vdW-DF2": 0.77, "r²SCAN+rVV10": 0.84, "optB88-vdW": 0.74, "RPBE": 0.65}, {"member": "tetragonal MoSi₂(110)", "note": "On the lowest proposed path DFT couldn't converge this step's saddle, so the barrier is only an estimate, which may be too high or too low.", "rev-vdW-DF2": 0.1, "r²SCAN+rVV10": 0.22, "optB88-vdW": 0.16, "RPBE": 0.47}, {"member": "tetragonal MoSi₂(112)", "note": "Mo(PF3)4* moves distant atoms of the slab by up to 0.44 Å, so its energy may include a change of the face itself.", "rev-vdW-DF2": 1.31, "r²SCAN+rVV10": 1.44, "optB88-vdW": 1.29, "RPBE": 1.07}, {"member": "β-Mo₂N(001)", "note": "On the lowest proposed path DFT couldn't converge this step's saddle, so the barrier is only an estimate, which may be too high or too low. ", "r²SCAN+rVV10": 0.52, "optB88-vdW": 0.6, "RPBE": 0.88}]}]}